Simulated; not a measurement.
{"material": "Re₂P on AlGaN₂(000-1)", "family": "contacts to nitride semiconductors", "design": {"semiconductor": "AlGaN2", "face": "(000-1)", "contact": "Re2P"}, "name": "Re₂P on AlGaN₂(000-1)", "semiconductor": "AlGaN2", "semiconductor_face": "(000-1)", "contact": "Re2P", "contact_structure": "relaxed from COD 9009204", "contact_space_group": "Pnma", "spin": "none, so any magnetic order is left out", "terminating_element": null, "segregated_element": null, "method": "Periodic cells of alternating semiconductor and contact, each with two interfaces and its own orientation of the contact, which takes the strain. The learned potential PET-MAD chose each cell's endings and arrangement. Our DFT code then relaxed all but the semiconductor's middle in r²SCAN (PAW, 480 eV). A barrier joins r²SCAN's Fermi level to the bulk's HSE06 band edges through the electrostatic potential in that middle, with spin–orbit coupling in the valence edge. It is the named face's, and the interface energy is the mean of that face's and the opposite one's. The interface energy is against the bulk semiconductor and the strained contact, whose strain energy is the learned potential's, at the chemical potentials given, which are in the middle of any range that is left free, and against the pure element for any added atoms. That with no reservoir has each cell at the potentials that favour it least, of those that the two crystals allow with the difference between the two mixed elements held as given. A relaxation has settled once its forces are under 0.12 eV/Å and the next step promises under 0.03 eV, or once they are under 0.35 eV/Å and two steps have gained under 0.03 eV.", "check_against_measurements": {"summary": "This method failed its comparison with measurements on such contacts. Against published electron barriers of 13 contacts on GaN and AlN, it was 1.16 eV off (root mean square), though studies of n-type and p-type layers differ by more than that among themselves. Within one study, the difference between two contacts was 1.00 eV off, which is worse than the 0.42 eV of predicting none. AlGaN₂, BN, most compounds and interface energies are unchecked. That comparison came before the search was made to favour stoichiometric faces, and a rerun of most of its cases was still worse than predicting none. The calculated gaps of GaN and AlN are 3.15 and 5.61 eV, against a measured 3.43 (Liu et al., MRS Proceedings) and 6.02 (Physical Review B 82, 075208, 2010). So these values are this method's, and aren't known to be a real contact's.", "properties": {}}, "notes": ["with one cell, the barrier is that of the arrangement found, and another search could give a different one", "across this face the ordered alloy is a stack of pure planes, and each face is tried with only three of its four endings, so which parent compound's layer the contact meets, and a surplus of up to a plane, needn't be a preference", "on this polar face the barrier is rough, as the potential's slope in the semiconductor's middle is followed in a straight line to the face", "every interface is clean and at 0 K; the search lets the outer 3 to 4 Å of each crystal mix, which for a reactive metal can take up most or all of the contact, as that may be only 11 Å thick", "the search is short and can miss the lowest arrangement, and the barriers have no image lowering or band bending", "the k-mesh is shifted to leave out the zone's centre, so states at a band's very edge aren't sampled; a negative barrier means that the Fermi level lies in the band, and its size is rough", "VASP supplied the band edges' small steps from the k-mesh to the true extrema, and the spin–orbit shift", "the two mixed elements' chemical potentials differ as the energies of formation of AlN and GaN do, or as nearly as the contact allows", "in choosing the cells, any more or less N than a stoichiometric face has was priced at whichever end of the semiconductor's range of chemical potentials favours it least", "AlGaN₂ is an ordered crystal, which stands for the alloy with equal parts", "the search could add or remove outer atoms, so the element that meets the contact needn't be the one that usually ends this face"], "electron_barrier_eV": 1.49, "hole_barrier_eV": 2.69, "hse06_band_gap_eV": 4.18, "interface_energy_J_per_m2": 2.3, "interface_energy_with_no_reservoir_J_per_m2": 2.46, "values_are": "means over the cells", "cells_without_a_result": 0, "barrier_standard_error_eV": 0.27, "barrier_standard_error_is": "from the 0.27 eV by which such a contact's cells usually scatter", "chemical_potentials_against_the_elements_eV": {"Al": -2.6, "Ga": -0.65, "N": -0.65, "Re": -0.23, "P": -0.46}, "cells": [{"contact_face": "(001)", "contact_strains_percent": [6.8, -1.4], "area_angstrom2": 34.3, "formula": "Al20Ga16N36P16Re29", "electron_barrier_eV": 1.49, "hole_barrier_eV": 2.69, "interface_energy_J_per_m2": 2.3, "rough_electron_barrier_at_the_opposite_face_eV": 0.94, "k_mesh": [6, 6, 1], "largest_force_eV_per_angstrom": 0.031, "relaxation_settled": true, "thickest_mixed_layer_angstrom": 0.0, "contact_atoms": 45, "contact_atoms_over_3.6_angstrom_from_the_semiconductors": 36, "structure_from_the_learned_potential": {"lattice_angstrom": [[6.291, 0.0, 0.0], [3.145, 5.448, 0.0], [1.567, -2.587, 42.06]], "species": ["Re", "Re", "Re", "Re", "P", "P", "Re", "Al", "Al", "N", "Al", "N", "N", "N", "Al", "Ga", "Ga", "Ga", "N", "N", "N", "N", "Ga", "Al", "Al", "Al", "Al", "N", "N", "N", "N", "Ga", "Ga", "Ga", "Ga", "N", "N", "N", "N", "Al", "Al", "Al", "Al", "N", "N", "N", "N", "Ga", "Ga", "Ga", "Ga", "N", "N", "N", "N", "Al", "Al", "Al", "Al", "N", "N", "N", "N", "Ga", "Ga", "Ga", "Ga", "N", "N", "N", "N", "Al", "Al", "Al", "Al", "N", "N", "N", "N", "P", "P", "Re", "Re", "Re", "Re", "P", "P", "Re", "Re", "Re", "Re", "P", "P", "Re", "Re", "Re", "Re", "P", "P", "Re", "Re", "Re", "Re", "P", "P", "Re", "Re", "Re", "Re", "P", "P", "Re", "Re", "Re", "Re", "P", "P"], "cartesian_positions_angstrom": [[3.056, 2.314, -14.32], [6.383, 2.312, -14.318], [3.189, 4.96, -13.467], [6.25, 4.958, -13.465], [4.719, 3.17, -12.721], [7.867, 3.52, -12.619], [1.576, 1.161, -12.31], [6.343, 5.381, -10.603], [9.391, 5.381, -10.602], [1.577, 0.903, -10.025], [4.723, 2.707, -10.413], [4.721, 0.866, -9.957], [6.269, 3.643, -9.838], [3.175, 3.643, -9.838], [1.578, 2.797, -10.267], [4.719, 0.891, -7.956], [6.273, 3.642, -7.878], [3.166, 3.642, -7.877], [1.574, 2.719, -7.306], [4.719, 2.698, -7.277], [3.144, 0.013, -7.286], [6.293, 0.012, -7.285], [1.573, 0.897, -7.915], [0.001, 0.005, -5.366], [7.865, 2.721, -5.376], [6.293, 5.452, -5.367], [4.72, 2.715, -5.368], [4.718, 0.904, -4.816], [6.292, 3.631, -4.83], [1.574, 0.909, -4.824], [3.145, 3.631, -4.83], [4.718, 0.908, -2.846], [6.291, 3.632, -2.846], [1.573, 0.908, -2.846], [3.145, 3.632, -2.846], [0.0, 0.0, -2.178], [7.864, 2.724, -2.178], [6.291, 5.448, -2.178], [4.718, 2.724, -2.178], [0.0, 0.0, -0.286], [7.864, 2.724, -0.286], [6.291, 5.448, -0.286], [4.718, 2.724, -0.286], [4.718, 0.908, 0.286], [6.291, 3.632, 0.286], [1.573, 0.908, 0.286], [3.145, 3.632, 0.286], [4.718, 0.908, 2.252], [6.291, 3.632, 2.252], [1.573, 0.908, 2.252], [3.145, 3.632, 2.252], [0.0, 0.0, 2.919], [7.864, 2.724, 2.919], [6.291, 5.448, 2.919], [4.718, 2.724, 2.919], [0.001, 0.001, 4.807], [7.865, 2.725, 4.799], [6.292, 5.449, 4.807], [4.719, 2.724, 4.799], [4.718, 0.913, 5.391], [6.29, 3.627, 5.397], [1.573, 0.913, 5.391], [3.146, 3.627, 5.397], [4.718, 0.928, 7.336], [1.573, 0.931, 7.336], [6.289, 3.617, 7.346], [3.147, 3.617, 7.346], [6.289, 5.448, 7.984], [3.146, 5.448, 7.983], [7.863, 2.734, 8.075], [4.718, 2.728, 8.08], [6.287, 5.391, 9.826], [3.15, 5.391, 9.825], [7.865, 2.788, 9.982], [4.72, 2.774, 9.992], [1.573, 0.906, 10.401], [4.718, 0.885, 10.415], [3.152, 3.654, 10.566], [6.286, 3.654, 10.566], [4.72, 0.444, 12.065], [1.574, 0.498, 12.059], [6.271, 4.27, 12.722], [3.168, 4.269, 12.722], [3.164, 1.392, 13.629], [6.273, 1.392, 13.63], [7.864, 3.028, 14.058], [4.718, 2.804, 14.677], [4.72, 5.113, 15.005], [7.864, 5.075, 15.031], [3.184, 1.466, 16.372], [6.248, 1.465, 16.375], [6.316, 3.813, 16.645], [3.114, 3.814, 16.645], [4.717, 5.151, 17.746], [7.861, 5.179, 17.772], [1.571, 2.438, 18.54], [4.718, 2.456, 18.562], [3.144, 1.111, 19.636], [6.289, 1.117, 19.645], [6.297, 4.218, 20.008], [3.137, 4.222, 20.013], [1.577, 2.338, 21.305], [4.711, 2.341, 21.31], [1.568, -0.004, 21.668], [4.72, 0.003, 21.681], [6.289, 4.106, 22.746], [3.144, 4.117, 22.774], [3.142, 1.368, 23.537], [6.288, 1.414, 23.555], [7.886, 2.738, 24.645], [4.689, 2.732, 24.652], [4.713, 5.08, 24.973], [7.861, 5.083, 24.973], [3.136, 1.478, 26.259], [6.289, 1.461, 26.331], [6.287, 3.828, 26.485], [3.142, 3.62, 27.132]]}, "structure_relaxed_in_r2scan": {"lattice_angstrom": [[6.291, 0.0, 0.0], [3.145, 5.448, 0.0], [1.571, -2.576, 42.02]], "species": ["Re", "Re", "Re", "Re", "P", "P", "Re", "Al", "Al", "N", "Al", "N", "N", "N", "Al", "Ga", "Ga", "Ga", "N", "N", "N", "N", "Ga", "Al", "Al", "Al", "Al", "N", "N", "N", "N", "Ga", "Ga", "Ga", "Ga", "N", "N", "N", "N", "Al", "Al", "Al", "Al", "N", "N", "N", "N", "Ga", "Ga", "Ga", "Ga", "N", "N", "N", "N", "Al", "Al", "Al", "Al", "N", "N", "N", "N", "Ga", "Ga", "Ga", "Ga", "N", "N", "N", "N", "Al", "Al", "Al", "Al", "N", "N", "N", "N", "P", "P", "Re", "Re", "Re", "Re", "P", "P", "Re", "Re", "Re", "Re", "P", "P", "Re", "Re", "Re", "Re", "P", "P", "Re", "Re", "Re", "Re", "P", "P", "Re", "Re", "Re", "Re", "P", "P", "Re", "Re", "Re", "Re", "P", "P"], "cartesian_positions_angstrom": [[3.017, 2.414, -14.374], [6.424, 2.413, -14.376], [3.177, 5.029, -13.478], [6.263, 5.028, -13.482], [4.72, 3.23, -12.778], [7.864, 3.486, -12.698], [1.574, 1.18, -12.275], [6.334, 5.395, -10.62], [9.392, 5.395, -10.62], [1.573, 0.884, -9.97], [4.718, 2.708, -10.474], [4.718, 0.876, -9.94], [6.269, 3.644, -9.843], [3.167, 3.643, -9.843], [1.572, 2.778, -10.274], [4.718, 0.895, -7.977], [6.271, 3.645, -7.908], [3.165, 3.645, -7.908], [1.573, 2.716, -7.294], [4.718, 2.703, -7.265], [3.143, 0.013, -7.273], [6.293, 0.013, -7.273], [1.573, 0.892, -7.949], [0.0, 0.005, -5.378], [7.864, 2.72, -5.388], [6.291, 5.453, -5.378], [4.718, 2.716, -5.377], [4.718, 0.905, -4.803], [6.292, 3.632, -4.814], [1.573, 0.91, -4.808], [3.144, 3.632, -4.814], [4.718, 0.908, -2.846], [6.291, 3.632, -2.846], [1.573, 0.908, -2.846], [3.145, 3.632, -2.846], [0.0, 0.0, -2.178], [7.864, 2.724, -2.178], [6.291, 5.448, -2.178], [4.718, 2.724, -2.178], [0.0, 0.0, -0.286], [7.864, 2.724, -0.286], [6.291, 5.448, -0.286], [4.718, 2.724, -0.286], [4.718, 0.908, 0.286], [6.291, 3.632, 0.286], [1.573, 0.908, 0.286], [3.145, 3.632, 0.286], [4.718, 0.908, 2.252], [6.291, 3.632, 2.252], [1.573, 0.908, 2.252], [3.145, 3.632, 2.252], [0.0, 0.0, 2.919], [7.864, 2.724, 2.919], [6.291, 5.448, 2.919], [4.718, 2.724, 2.919], [-0.0, -0.007, 4.818], [7.863, 2.72, 4.812], [6.29, 5.441, 4.818], [4.718, 2.719, 4.811], [4.718, 0.906, 5.381], [6.29, 3.621, 5.389], [1.572, 0.906, 5.381], [3.146, 3.621, 5.389], [4.717, 0.913, 7.342], [1.571, 0.915, 7.341], [6.287, 3.603, 7.357], [3.147, 3.602, 7.358], [6.289, 5.435, 7.968], [3.145, 5.435, 7.969], [7.862, 2.716, 8.045], [4.717, 2.71, 8.056], [6.287, 5.375, 9.833], [3.146, 5.374, 9.834], [7.862, 2.768, 9.978], [4.717, 2.755, 10.001], [1.571, 0.889, 10.382], [4.716, 0.867, 10.398], [3.146, 3.634, 10.513], [6.287, 3.636, 10.514], [4.718, 0.444, 12.076], [1.569, 0.517, 12.071], [6.255, 4.293, 12.716], [3.179, 4.295, 12.716], [3.174, 1.405, 13.645], [6.26, 1.406, 13.648], [7.862, 3.043, 13.998], [4.714, 2.812, 14.687], [4.718, 5.132, 15.0], [7.864, 5.063, 15.015], [3.209, 1.521, 16.384], [6.226, 1.519, 16.384], [6.319, 3.881, 16.647], [3.116, 3.878, 16.648], [4.715, 5.212, 17.759], [7.864, 5.252, 17.778], [1.565, 2.507, 18.458], [4.725, 2.532, 18.507], [3.141, 1.195, 19.606], [6.297, 1.19, 19.617], [6.296, 4.288, 19.987], [3.141, 4.288, 20.0], [1.574, 2.401, 21.244], [4.719, 2.402, 21.257], [1.569, 0.049, 21.616], [4.726, 0.047, 21.629], [6.288, 4.161, 22.731], [3.155, 4.179, 22.772], [3.154, 1.435, 23.46], [6.289, 1.476, 23.488], [7.899, 2.8, 24.582], [4.688, 2.809, 24.586], [4.765, 5.169, 24.88], [7.817, 5.162, 24.883], [3.149, 1.631, 26.208], [6.288, 1.539, 26.27], [6.293, 3.894, 26.429], [3.146, 3.721, 27.168]]}}], "notes_on_the_results": {"notes": ["the search could add or remove atoms at the chemical potentials given, as if from a reservoir, and the interface energy includes what that gained; had the two crystals been their only source, with pure elements left over or the alloy's proportions shifted, the same cells would give 2.46 J/m², or less if those elements reacted in turn"]}, "run_times": ["structure search with the learned potential PET-MAD (117 atoms): 400 s on 16 vCPUs (Intel Xeon).", "r²SCAN relaxation in our DFT code (117 atoms): 375 s on 16 vCPUs (AMD EPYC).", "r²SCAN single point in our DFT code (117 atoms): 774 s on 16 vCPUs (Intel Xeon)."]}